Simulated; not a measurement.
{"formula": "V2AlC", "space_group": "P6_3/mmc", "property": "the optical frequencies, with the atoms that move in each", "method": {"name": "lattice dynamics at Γ, starting from the crystal as relaxed in PBEsol", "program": "our DFT code", "run_in": "PBEsol", "as_run": ["Our DFT code calculated the vibrations at Γ by perturbation theory in PBEsol, for the relaxed crystal."], "in_general": "The harmonic frequencies at the zone centre of the primitive cell are calculated in the ground state's own method and magnetic order, for a metal or an insulator. They leave out the longitudinal shift, anharmonicity and the rest of the zone, so they can't show that a crystal is stable. Against 15 or more crystals' measurements, r²SCAN's and HSE06's highest frequency was typically 2 or 3% off, more if soft. Our DFT code gives the force constants, or VASP the forces on displaced atoms, from which our own scripts take them. The scripts impose the crystal's symmetry and the acoustic sum rule, and find the modes."}, "notes": ["Our DFT code calculated the vibrations at Γ by perturbation theory in PBEsol, for the relaxed crystal."], "values": {"lowest_optical_vibration_at_Γ_in_cm⁻¹": 111, "highest_vibration_at_Γ_without_the_longitudinal_shift_in_cm⁻¹": 723}, "structure": {"cell": {"a": 2.878, "c": 13.022}, "sites": [["V", "4f", "1/3", "2/3", 0.5853], ["Al", "2c", "1/3", "2/3", 0.25], ["C", "2a", 0, 0, 0]], "relaxed_in": "PBEsol", "starting_structure": "a calculated one from the Materials Project"}, "notes_on_the_results": {"notes": ["Optical vibrations at Γ in cm⁻¹, each with the element that has the largest share of its kinetic energy: 111 (×2, 90% V), 162 (×2, 90% Al), 166 (90% V), 195 (×2, 81% Al), 266 (67% Al), 268 (×2, 90% V), 268 (×2, 100% V), 355 (81% Al), 368 (100% V), 396 (67% V), 690 (90% C), 690 (90% C), 722 (×2, 90% C), 723 (×2, 90% C).", "Each element's frequency in cm⁻¹, if one of its atoms moved in every primitive cell, all in step, with the other atoms held, as a root mean square over sites and directions: V 280, Al 233 and C 675. That leaves out the forces between an atom and its own copies, the nearest 2.9 Å away, so an atom that moved alone could be far faster. The root mean square of all the frequencies at Γ, with the three acoustic ones as zero, is 408 cm⁻¹."]}, "run_times": {"this_calculation": ["Our DFT code, PBEsol DFPT Γ-point phonons with their ground state (8 atoms, 1,156 k-points): 30 s on 16 vCPUs (AMD EPYC)."]}}